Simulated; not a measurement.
{"film": "Ir", "face": "Ir(211)", "precursor": "Ir(acac)3", "co_reactants": ["O2"], "abbreviations": {"Hacac": "acetylacetone (enol), C5H8O2", "acac": "acetylacetonate, C5H7O2"}, "about": "A calculated cycle of thermal atomic layer deposition (ALD), in growth on one face of the film itself, so it says nothing of nucleation on another material. Its values are calculated, and use a measurement only where they say so. The precursor and the process may never have been tried, and volatility wasn't calculated. * marks an adsorbed species, (g) a gas and (s) a solid. Formulas show which atoms are joined, and no multiple bonds.", "caveat": "In rev-vdW-DF2's tests of this slab with Cl, CO and an adatom, a finer k-mesh than the energies' moved an energy of adsorption by up to 0.008 eV (0.4%), a wider cell (where the site was the same) by 0.009 eV (0.5%), and more held layers by 0.02 eV (1.2%), where the percentages are of those energies' mean size.", "series": ["Thermal ALD on Ir(211) with O2, in which the metal's precursor changes", "Thermal ALD on Ir(211) from Ir(acac)3, in which the co-reactant changes", "Thermal ALD from Ir(acac)3 and O2, in which the film or its face changes"], "conditions": "Ir(acac)3 at 10 Pa for 2 s, then O2 at 100 Pa for 10 s, each followed by 5 s in vacuum.", "method": {"slab": "The slab was cut from the crystal at rev-vdW-DF2's lattice (a = 3.859 Å), and is 8.5 Å thick, with its lowest 50% of atoms held. It has (111) terraces three atoms wide, between (100) steps.", "dft": "Plane-wave PAW DFT in our DFT code. Each adsorbed fragment and each step was calculated alone on a slab about 11 to 14 Å wide. Learned potentials proposed poses and paths, and rev-vdW-DF2 gave the structures and the adsorbates' harmonic vibrations. r²SCAN+rVV10, optB88-vdW and RPBE are single points on those. optB88-vdW is close kin to rev-vdW-DF2, so their agreement shows little. RPBE has no dispersion, and can leave a molecule unbound on those structures, which acts as a false barrier to its landing, so its kinetics means little for bulky precursors.", "network": "The steps were listed by rule: the loss of each ligand, the scissions of small fragments, chosen transfers of H and of ligands, and the ways to volatile products. A step outside that list may be faster. A metal complex or silane that any of our cycles doses is taken only in the pose in which it lands, even where a step makes it on the face. Some have a form that is lower by 0.2 to about 2 eV, so such a step can be far too slow. A larger ligand breaks down only by the one or two routes that a rough search with the learned potential PET-MAD found easiest, and takes H in one order. That choice matters: for one Ru precursor, adding other cycles' carbon fragments cut the growth 7 to 600 times, and the precursor's own deposition thousands of times.", "rates": "Harmonic transition-state theory, on the adsorbates' own modes less a saddle's lowest, with those under 50 cm⁻¹ raised to that, and ideal gases with their full entropy. There's no tunnelling, and equivalent paths count once. Diffusion and a molecule's landing in its adsorbed state are assumed to have no barrier. An atom joins or leaves a solid, with no barrier, as a bare adatom. On a flat face a lone one usually lies well above the solid, so the last ligand may leave more easily at a real step or island. A metal atom can also do so with one of the face's O, as at a kink, and in a further run with one halogen. Either can give etching, which may or may not be real. Where DFT's layers of a compound film's own elements, or of Al or Zn, gather into islands, atoms also pass straight between those and the solids, which can speed etching as well as growth, though a step's values are a lone adatom's. Other atoms first have to leave theirs.", "simulation": "Our own mean-field rate equations, with 15 sites a nm² and nothing fitted to measurements, ran from the clean face for up to 100 cycles. Residues can go on building up for thousands, so even a growth that isn't marked as still changing may later fall, or stop. By-products never return, one with a metal, Si or B but no C or H leaves no faster than its vapour pressure in that functional allows (where it isn't also a reactant, and the calculated solids and 100 Pa of O2 can make it up; RPBE's is often many powers of ten above the others', and can give false etching), and the face keeps its structure. In a cycle, residues stay on top and block the face, and a solid that their chemical potentials favour is only noted. The precursor was also run by itself, on the steps that all its cycles on this face share, and once more with its metal's carbides, nitrides, oxides and phosphides free to grow and one atomic layer of the film within reach. Any carbon of its own can also become graphite, with no barrier, in a third such run, and in no other. In those three its own O, and its N except on a nitride, are crowded as its other fragments are. No other solid has a surface of its own, so the model can miss the growth of an oxide that ends a real window. The cycles ended sooner only where they repeated exactly, or were very slow to integrate. Any others are marked as still changing if their deposit varied by over 5% plus 0.005 atoms a nm² in the last 30, unless they swing. A swing's mean can depend on the time steps. Bare foreign adatoms that are under 1e-20 a site name no solid, unless the face also holds islands of them, or bare carbon chains.", "crowding": "A fragment's binding weakens as in DFT's layers of it, or of one with the same two or more atoms other than H, and steeply beyond the densest, which a small cell can make too sharp for a large ligand. Any other, and NH3, is raised by the layer's spreading pressure times its van der Waals footprint, and if it's volatile by at most its binding. Any attraction in DFT's layers is left out, unless single atoms gather into islands. A gas with a calculated vapour pressure counts as volatile above 1e-4 Pa, a sharp switch that can itself start or stop the growth. Only this cycle's own layers lend their curves, so another cycle on this face may crowd the same fragment differently. A molecule that may lie on top of the layer takes almost no room, so one that evaporates slowly can pile up past a layer. A metal complex's saddle is raised as its reactants are, and any other by the mean of its two sides. There are no hydrogen bonds between unlike species, so NH3 and H2O are hindered too much. In 5678 of our rev-vdW-DF2 calculations of a fragment or a saddle in a layer of another, made after this rule was chosen, the mean rise was 0.52 eV, and 0.80 eV by this rule, whose mean error was 0.50 eV (77% of the rises' mean size). 40% of those layers were of O, CO, Cl or F, and 75% on pure metals. A full layer can jam, since a step's products need their whole size in it, which can give a false lack of growth. Growth can be very sensitive to those sizes: making one residue 7% smaller cut one cycle's a hundredfold, and giving fragments that differ only in H their own sizes, in place of one, moved some onsets by over 200 K, in several functionals alike. The model also assumes that H crowds only H, that bare metal atoms crowd only each other, that a co-reactant's own O, N, halogen, Si, B, Al or Zn species crowd only each other (but for O beside a halide or oxide precursor), and that all the rest crowd each other. In DFT's layers those groups do crowd each other. The assumption stands in for a real layer's defects and for reactions on top of it, so the groups' amounts can add up to more than a real face holds. One further run has a single group. Where a layer was calculated in two cells, and its lone fragment binds more strongly in the wider one than in the narrower, that gain is left out, as is any smaller repulsion."}, "checks_against_measurements": ["This model missed our pass mark against published processes (70% of each outcome right, and temperatures within 50 K, better than guessing their median and 75% in order). So did an earlier version, whose cases guided its changes. It ran at its own doses, on flat faces, and is fitted to no case, but wasn't built blind to any. Growth counted, self-limited or not, at any temperature that the paper tried, unless one foreign solid stayed favoured. The figures are rev-vdW-DF2's. Its new cases are too few for a pass. Of 6 processes that grew the metal, it grew it in 3, but all of those are just old cases with one more dose. In 6 that grew an oxide or a nitride, it grew no metal, but nothing else either. For 7 precursors, its temperatures of decomposition were a mean 219 K from the published ones (42% of the absolute temperature; +162 K with its sign), or 120 K (23%; +40 K) if their carbon can become graphite, against 85 K for guessing their median. Many of the published ones are only upper bounds, and one is disputed. On the old cases, which are no test of the changes, it grew the metal in 19 of the 24 that did (RPBE in 4, and rev-vdW-DF2 in 2 if every adsorbate crowds every other), and wrongly in 3 of the 11 that didn't. It was off by 78 K (16%; +58 K) in 18 lowest reported temperatures of growth, against 47 K for guessing, and by 267 K (50%; +255 K) in 8 of decomposition, or 126 K (24%; +37 K) with graphite, against 86 K. Temperatures outside 50 to 650 °C count as those ends, and without graphite 9 of the 15 precursors didn't decompose below 650 °C. Most of the processes that grew the metal burn the ligands of Ru, Rh or Ir, and none confirms the model's growth from a chloride, or of a silicide or an aluminide.", "Against the tabulated enthalpies of 26 whole reactions of 12 precursors (halides, carbonyls and RuO₄), for each molecule of precursor, the mean absolute error was 1.57 eV (47% of the mean size) in rev-vdW-DF2, 1.59 (47%) in r²SCAN+rVV10, 1.94 (57%) in optB88-vdW and 1.76 (52%) in RPBE. Every one was too far uphill in every method, so the methods' spread doesn't show this error. VASP repeated three of them in all but RPBE, and was a further 0.05 to 0.36 eV uphill (2% to 13% of the error). In rev-vdW-DF2, 93 differences between them of over 0.3 eV (5.1 on average) were 15% off, and 95% had the right sign. So rev-vdW-DF2 missed our pass mark (0.5 eV and 15%). For 3 that burn two precursors' ligands, the mean absolute error was 5.53 eV (8.9% of the mean size) in rev-vdW-DF2, 4.46 (7.1%) in r²SCAN+rVV10, 5.67 (9.1%) in optB88-vdW and 4.88 (7.8%) in RPBE. So rev-vdW-DF2 missed our pass mark (the same).", "Against 15 barriers of small molecules on Ru, Rh, Ir and NiAl, derived from measurements (three are those of functionals that match molecular beams, one of them RPBE), the mean absolute error was 0.41 eV (46% of the mean size) in rev-vdW-DF2, 0.50 (55%) in r²SCAN+rVV10, 0.35 (39%) in optB88-vdW and 0.16 (18%) in RPBE. On average rev-vdW-DF2 put the 7 from the gas 0.56 eV (77%) too low, the 5 splittings on the surface 0.29 eV (31%) too low and the 3 recombinations 0.28 eV (22%) too high. In rev-vdW-DF2, 29 differences between them of over 0.2 eV (0.87 on average) were 58% off, and 86% had the right sign. So rev-vdW-DF2 missed our pass mark (0.2 eV and 25%, with differences under 50% off and 85% right in sign). RPBE met it. Trends between faces are barely tested. No measured case had a halogen, a precursor or a large ligand, or was on Mo or a silicide.", "Against 9 binding energies of H, O and small molecules on Ru, Rh and Ir, derived from measurements, the mean absolute error was 0.33 eV (29% of the mean size) in rev-vdW-DF2, 0.49 (43%) in r²SCAN+rVV10, 0.33 (29%) in optB88-vdW and 0.29 (25%) in RPBE. In rev-vdW-DF2, all of them were too strong. RPBE's error is mostly that of NH₃ and two alkanes, which it binds too weakly or not at all. In rev-vdW-DF2, 7 differences between them of over 0.2 eV (0.61 on average) were 25% off, and 100% had the right sign. So rev-vdW-DF2 missed our pass mark (0.2 eV and 25%, with differences under 50% off and 85% right in sign). Trends between faces are barely tested. No measured case had a halogen, a precursor or a large ligand, or was on Mo or a compound."], "this_network": {"fragments": 70, "steps": {"with a saddle": 131, "with no saddle on their lowest proposed path": 2, "with an estimated top": 3}, "layers": 11}, "how_steps_are_given": "Each functional's list is the reaction energy and the barrier (electronic, in eV), and log10 of the rate constant per second at 200, 300 and 400 °C. All are for the bare face, and count from reactants that lie apart, so crowding changes them. A rate is the constant times each reactant's coverage, and a landing's is for one site at its dose's pressure. The bonds and the prefactor are rev-vdW-DF2's, and the prefactor goes with the electronic barrier at 300 °C. The lists of fastest steps rank only scissions, chosen transfers and desorption, and not additions or most other reverse steps, which may be faster.", "cycle": {"simulation": "rev-vdW-DF2's at 275 °C", "outcome": "self-limited growth", "its last cycle's balance for each Ir atom, to two figures, without traces but with side reactions, which an endless supply of gas can make huge": "Ir(acac)3(g) + 10 O2(g) → Ir(s) + 6.7 CO2(g) + 8.3 CO(g) + 6.3 H2(g) + 4.2 H2O(g)", "route": "One closed route along that cycle's net flows, for one unit of Ir. Others run beside it, so its net reaction needn't be the balance.", "net": {"reaction": "Ir(acac)3(g) + 9/2 O2(g) → Ir(s) + 15 CO(g) + 21/2 H2(g)", "electronic energy, and free energy at 200, 300 and 400 °C with each gas at 1 bar, in eV": {"rev-vdW-DF2": [2.17, -14.59, -17.48, -20.37], "r²SCAN+rVV10": [4.38, -12.38, -15.26, -18.15], "optB88-vdW": [1.33, -15.43, -18.31, -21.2], "RPBE": [-0.69, -17.45, -20.33, -23.22]}, "agreement": "The functionals agree on the sign at 300 °C, where they differ by up to 5.07 eV, or 28% of its mean size.", "by_other_methods": {"about": "Enthalpy at 298 K, partly from measurement. The gases and the solid's free atoms are in each method, in Gaussians, with rev-vdW-DF2's vibrations. The atoms condense by their elements' measured enthalpies of sublimation (CRC Handbook, 2000), and a compound forms from its elements in rev-vdW-DF2. It has no spin–orbit coupling, whose lowering of a heavy atom would put deposition further downhill. No rate or simulation uses it. Against the tabulated enthalpies of 12 reductions of gaseous halides and oxides by H₂, the mean absolute error was 0.46 eV (20% of the mean size) in ωB97M-V, 0.55 (23%) in ωB97M(2) and 0.35 (15%) in CCSD(T). So ωB97M-V missed our pass mark (0.5 eV and 15%). On the 26 reactions by which the slabs' methods were checked, the mean absolute error was 0.72 eV (21% of the mean size) in ωB97M-V, 0.85 (25%) in ωB97M(2) and 0.32 (9.4%) in CCSD(T). On the 3 that burn ligands, the mean absolute error was 1.68 eV (2.7% of the mean size) in ωB97M-V, 1.68 (2.7%) in ωB97M(2) and 0.32 (2.1%) in CCSD(T) (on the 1 that gave a value). No scored case had Rh or Ir.", "enthalpy_at_25_°C_eV": {"ωB97M-V": -5.14, "ωB97M(2)": -4.98}}}, "doses": [{"dose": "Ir(acac)3", "sum": "Ir(acac)3(g) + 3 IrO3* → 4 Ir(s) + 15 CO(g) + 21/2 H2(g)", "steps": [{"step": "Ir(acac)3(g) → Ir(acac)3*", "rev-vdW-DF2": [-3.22, 0.0, 3.6, 3.5, 3.5], "r²SCAN+rVV10": [-3.99, 0.0, 3.6, 3.5, 3.5], "optB88-vdW": [-3.32, 0.0, 3.6, 3.5, 3.5], "RPBE": [-0.34, 0.0, -1.5, -2.0, -2.4]}, {"step": "Ir(acac)3* → Ir(CH3C(O)CC(CH3)O)(acac)2* + H*", "rev-vdW-DF2": [-1.62, 0.65, 6.8, 7.7, 8.3], "r²SCAN+rVV10": [-1.89, 0.43, 9.2, 9.6, 10.0], "optB88-vdW": [-1.47, 0.77, 5.5, 6.7, 7.4], "RPBE": [-0.4, 1.73, -4.7, -1.8, 0.3], "bonds_at_the_saddle": "C–H 1.43 Å", "log10_prefactor": 13.4}, {"step": "Ir(CH3C(O)CC(CH3)O)(acac)2* → Ir(acac)2* + CH3C(O)CC(CH3)O*", "rev-vdW-DF2": [-2.15, 0.33, 10.1, 10.6, 10.9], "r²SCAN+rVV10": [-2.28, 0.32, 10.2, 10.7, 11.0], "optB88-vdW": [-1.93, 0.43, 9.0, 9.7, 10.2], "RPBE": [-2.61, 0.32, 10.1, 10.6, 11.0], "bonds_at_the_saddle": "Ir–O 3.10 Å", "log10_prefactor": 13.5}, {"step": "Ir(acac)2* → Ir(acac)* + acac*", "rev-vdW-DF2": [-0.45, 0.56, 7.2, 8.2, 9.0], "r²SCAN+rVV10": [-0.45, 0.6, 6.7, 7.8, 8.6], "optB88-vdW": [-0.4, 0.45, 8.3, 9.2, 9.8], "RPBE": [-0.79, 0.57, 7.0, 8.1, 8.8], "bonds_at_the_saddle": "Ir–O 3.47 Å", "log10_prefactor": 13.1}, {"step": "IrO3* → IrO2* + O*", "times": "3", "rev-vdW-DF2": [-1.4, 0.36, 9.1, 9.7, 10.2], "r²SCAN+rVV10": [-1.52, 0.43, 8.3, 9.1, 9.7], "optB88-vdW": [-1.39, 0.35, 9.1, 9.8, 10.3], "RPBE": [-1.37, 0.29, 9.8, 10.3, 10.7], "bonds_at_the_saddle": "Ir–O 2.78 Å", "log10_prefactor": 12.9}, {"step": "IrO2* → IrO* + O*", "times": "3", "rev-vdW-DF2": [-0.89, 0.36, 9.4, 10.1, 10.6], "r²SCAN+rVV10": [-0.86, 0.49, 8.0, 9.0, 9.6], "optB88-vdW": [-0.9, 0.35, 9.5, 10.2, 10.6], "RPBE": [-1.19, 0.12, 12.0, 12.2, 12.4], "bonds_at_the_saddle": "Ir–O 2.44 Å", "log10_prefactor": 13.3}, {"step": "Ir(acac)* + O* → IrO(acac)*", "rev-vdW-DF2": [0.4, 0.99, 2.8, 4.6, 5.9], "r²SCAN+rVV10": [0.45, 1.08, 1.8, 3.8, 5.2], "optB88-vdW": [0.4, 0.95, 3.2, 5.0, 6.2], "RPBE": [0.6, 1.18, 0.8, 2.9, 4.5], "bonds_at_the_saddle": "Ir–O 3.05 Å", "log10_prefactor": 13.3}, {"step": "IrO(acac)* → IrO* + acac*", "rev-vdW-DF2": [-0.66, 0.53, 6.9, 7.9, 8.6], "r²SCAN+rVV10": [-0.64, 0.57, 6.5, 7.6, 8.3], "optB88-vdW": [-0.63, 0.51, 7.1, 8.1, 8.7], "RPBE": [-1.07, 0.34, 8.9, 9.6, 10.0], "bonds_at_the_saddle": "Ir–O 3.15 Å", "log10_prefactor": 12.6}, {"step": "acac* → CH3C(O)CC(CH3)O* + H*", "times": "2", "rev-vdW-DF2": [-0.38, 0.55, 8.3, 9.2, 9.8], "r²SCAN+rVV10": [-0.44, 0.57, 8.1, 9.0, 9.7], "optB88-vdW": [-0.37, 0.57, 8.2, 9.1, 9.7], "RPBE": [-0.48, 0.51, 8.8, 9.6, 10.1], "bonds_at_the_saddle": "C–H 1.49 Å", "log10_prefactor": 14.1}, {"step": "CH3C(O)CC(CH3)O* → CH3C(O)CC(CH2)O* + H*", "times": "3", "rev-vdW-DF2": [-0.12, 0.86, 4.5, 5.8, 6.7], "r²SCAN+rVV10": [-0.32, 0.89, 4.1, 5.5, 6.5], "optB88-vdW": [0.01, 0.89, 4.2, 5.6, 6.6], "RPBE": [0.61, 1.15, 1.4, 3.2, 4.6], "bonds_at_the_saddle": "C–H 1.93 Å", "log10_prefactor": 13.4}, {"step": "CH3C(O)CC(CH2)O* → CH3C(O)CC(CH)O* + H*", "times": "3", "rev-vdW-DF2": [-0.3, 0.63, 7.4, 8.3, 9.0], "r²SCAN+rVV10": [-0.48, 0.54, 8.4, 9.1, 9.7], "optB88-vdW": [-0.16, 0.77, 5.9, 7.1, 8.0], "RPBE": [-0.13, 0.81, 5.5, 6.8, 7.7], "bonds_at_the_saddle": "C–H 1.43 Å", "log10_prefactor": 13.9}, {"step": "CH3C(O)CC(CH)O* → CH2C(O)CC(CH)O* + H*", "times": "3", "rev-vdW-DF2": [-0.44, 0.71, 6.0, 7.1, 7.9], "r²SCAN+rVV10": [-0.49, 0.65, 6.6, 7.6, 8.3], "optB88-vdW": [-0.41, 0.79, 5.1, 6.3, 7.2], "RPBE": [-0.4, 0.91, 3.8, 5.3, 6.3], "bonds_at_the_saddle": "C–H 1.37 Å", "log10_prefactor": 13.3}, {"step": "CH2C(O)CC(CH)O* → CH2C(O)CCO* + CH*", "times": "3", "rev-vdW-DF2": [-0.09, 1.33, 0.4, 2.8, 4.5], "r²SCAN+rVV10": [-0.07, 1.38, -0.2, 2.3, 4.1], "optB88-vdW": [-0.05, 1.35, 0.2, 2.6, 4.3], "RPBE": [-0.26, 1.31, 0.6, 3.0, 4.6], "bonds_at_the_saddle": "C–C 2.25 Å", "log10_prefactor": 14.5}, {"step": "CH2C(O)CCO* → CHC(O)CCO* + H*", "times": "3", "rev-vdW-DF2": [-0.11, 0.64, 8.2, 9.2, 9.9], "r²SCAN+rVV10": [-0.22, 0.67, 7.8, 8.9, 9.6], "optB88-vdW": [-0.02, 0.67, 7.8, 8.9, 9.6], "RPBE": [-0.21, 0.47, 10.0, 10.7, 11.2], "bonds_at_the_saddle": "C–H 1.48 Å", "log10_prefactor": 14.8}, {"step": "CHC(O)CCO* → CHC(C)O* + CO*", "times": "3", "rev-vdW-DF2": [-1.73, 0.51, 8.3, 9.2, 9.9], "r²SCAN+rVV10": [-1.87, 0.59, 7.5, 8.5, 9.3], "optB88-vdW": [-1.75, 0.46, 8.8, 9.6, 10.2], "RPBE": [-2.02, 0.45, 9.0, 9.8, 10.3], "bonds_at_the_saddle": "C–C 1.93 Å", "log10_prefactor": 13.7}, {"step": "CHC(C)O* → CCO* + CH*", "times": "3", "rev-vdW-DF2": [-0.02, 0.92, 4.3, 5.9, 7.1], "r²SCAN+rVV10": [-0.06, 0.97, 3.8, 5.5, 6.7], "optB88-vdW": [0.04, 0.9, 4.4, 6.1, 7.2], "RPBE": [0.0, 0.91, 4.3, 5.9, 7.1], "bonds_at_the_saddle": "C–C 2.20 Å", "log10_prefactor": 14.0}, {"step": "CCO* → CO* + C*", "times": "3", "rev-vdW-DF2": [-1.06, 0.35, 9.6, 10.2, 10.7], "r²SCAN+rVV10": [-1.23, 0.32, 9.9, 10.5, 10.9], "optB88-vdW": [-1.14, 0.31, 10.0, 10.6, 11.0], "RPBE": [-1.28, 0.14, 11.8, 12.0, 12.2], "bonds_at_the_saddle": "C–C 1.76 Å", "log10_prefactor": 13.3}, {"step": "IrO* → Ir(s) + O*, as at a kink, with no saddle by assumption", "times": "4", "reaction_energy_eV": {"rev-vdW-DF2": -0.42, "r²SCAN+rVV10": -0.43, "optB88-vdW": -0.41, "RPBE": -0.21}}, {"step": "CH* → C* + H*", "times": "6", "rev-vdW-DF2": [0.05, 0.94, 4.4, 6.0, 7.1], "r²SCAN+rVV10": [-0.08, 0.89, 4.9, 6.4, 7.4], "optB88-vdW": [0.09, 0.99, 3.9, 5.5, 6.7], "RPBE": [0.12, 0.99, 3.9, 5.5, 6.7], "bonds_at_the_saddle": "C–H 1.51 Å", "log10_prefactor": 14.2}, {"step": "C* + O* → CO*", "times": "9", "rev-vdW-DF2": [-0.77, 1.3, -0.9, 1.5, 3.2], "r²SCAN+rVV10": [-0.7, 1.4, -1.9, 0.7, 2.5], "optB88-vdW": [-0.83, 1.34, -1.3, 1.1, 2.9], "RPBE": [-1.08, 1.45, -2.5, 0.2, 2.1], "bonds_at_the_saddle": "C–O 1.97 Å", "log10_prefactor": 13.0}, {"step": "CO* → CO(g)", "times": "15", "rev-vdW-DF2": [2.45, 2.45, -9.7, -5.3, -2.3], "r²SCAN+rVV10": [2.71, 2.71, -12.5, -7.6, -4.2], "optB88-vdW": [2.4, 2.4, -9.1, -4.8, -1.9], "RPBE": [2.14, 2.14, -6.4, -2.6, 0.1], "log10_prefactor": 16.2}, {"step": "2 H* → H2*, with no saddle by assumption", "times": "21/2", "note": "Many starts of H2* fell apart as they relaxed on the learned potential PET-MAD, so the simulation lets it split and rejoin with no saddle, beside any path that has one. DFT didn't test that.", "reaction_energy_eV": {"rev-vdW-DF2": 1.48, "r²SCAN+rVV10": 1.76, "optB88-vdW": 1.35, "RPBE": 1.31}}, {"step": "H2* → H2(g)", "times": "21/2", "rev-vdW-DF2": [0.06, 0.06, 11.6, 11.6, 11.5], "r²SCAN+rVV10": [0.07, 0.07, 11.5, 11.5, 11.4], "optB88-vdW": [0.07, 0.07, 11.4, 11.4, 11.4], "RPBE": [-0.02, 0.0, 12.4, 12.2, 12.1], "log10_prefactor": 12.1}]}, {"dose": "O2", "sum": "3 Ir(s) + 9/2 O2(g) → 3 IrO3*", "steps": [{"step": "O2(g) → O2*", "times": "9/2", "rev-vdW-DF2": [-2.56, 0.0, 5.2, 5.1, 5.1], "r²SCAN+rVV10": [-2.52, 0.0, 5.2, 5.1, 5.1], "optB88-vdW": [-2.58, 0.0, 5.2, 5.1, 5.1], "RPBE": [-1.97, 0.0, 5.2, 5.1, 5.1]}, {"step": "O2* → 2 O*", "times": "9/2", "rev-vdW-DF2": [-2.69, 0.01, 13.0, 13.0, 13.0], "r²SCAN+rVV10": [-2.9, 0.04, 12.7, 12.8, 12.8], "optB88-vdW": [-2.71, 0.0, 13.0, 13.1, 13.1], "RPBE": [-2.59, 0.0, 13.0, 13.1, 13.1], "bonds_at_the_saddle": "O–O 1.54 Å", "log10_prefactor": 13.1}, {"step": "Ir(s) + O* → IrO*, as at a kink, with no saddle by assumption", "times": "3", "reaction_energy_eV": {"rev-vdW-DF2": 0.42, "r²SCAN+rVV10": 0.43, "optB88-vdW": 0.41, "RPBE": 0.21}}, {"step": "IrO* + O* → IrO2*", "times": "3", "rev-vdW-DF2": [0.89, 1.26, -0.7, 1.7, 3.3], "r²SCAN+rVV10": [0.86, 1.35, -1.7, 0.8, 2.6], "optB88-vdW": [0.9, 1.25, -0.6, 1.7, 3.3], "RPBE": [1.19, 1.31, -1.2, 1.2, 2.9], "bonds_at_the_saddle": "Ir–O 2.44 Å", "log10_prefactor": 12.7}, {"step": "IrO2* + O* → IrO3*", "times": "3", "rev-vdW-DF2": [1.4, 1.76, -5.0, -1.8, 0.5], "r²SCAN+rVV10": [1.52, 1.95, -7.1, -3.5, -0.9], "optB88-vdW": [1.39, 1.74, -4.8, -1.6, 0.7], "RPBE": [1.37, 1.66, -4.0, -0.9, 1.2], "bonds_at_the_saddle": "Ir–O 2.78 Å", "log10_prefactor": 13.7}]}]}, "competing_reactions": {"fastest_steps_of_each_reactant_and_ligand": {"Ir(acac)3*": [{"step": "Ir(acac)3* → Ir(CH3C(O)CC(CH3)O)(acac)2* + H*", "values": "as above"}, {"step": "Ir(acac)3* + O* → Ir(CH3C(O)CC(CH3)O)(acac)2* + OH*", "rev-vdW-DF2": [-1.33, 1.22, 1.6, 3.6, 5.0], "r²SCAN+rVV10": [-1.57, 1.34, 0.3, 2.5, 4.1], "optB88-vdW": [-1.21, 1.24, 1.3, 3.4, 4.9], "RPBE": [-0.13, 1.21, 1.7, 3.7, 5.1], "bonds_at_the_saddle": "C–H 1.44 Å, H–O 1.17 Å", "log10_prefactor": 14.3}, {"step": "Ir(acac)3* → Ir(acac)2* + acac*", "note": "Its top is the highest of several saddles.", "rev-vdW-DF2": [-3.38, 1.22, 1.1, 3.3, 4.9], "r²SCAN+rVV10": [-3.73, 1.22, 1.1, 3.3, 4.9], "optB88-vdW": [-3.03, 1.21, 1.3, 3.4, 4.9], "RPBE": [-2.54, 1.51, -2.0, 0.7, 2.7], "bonds_at_the_saddle": "Ir–O 2.03 Å", "log10_prefactor": 14.0}, {"step": "Ir(acac)3* → Ir(acac)3(g)", "rev-vdW-DF2": [3.22, 3.22, -12.7, -6.7, -2.6], "r²SCAN+rVV10": [3.99, 3.99, -20.8, -13.5, -8.3], "optB88-vdW": [3.32, 3.32, -13.8, -7.6, -3.3], "RPBE": [0.34, 0.34, 13.0, 13.1, 13.1], "log10_prefactor": 21.6}], "O2*": [{"step": "O2* → 2 O*", "values": "as above"}, {"step": "O2* → O2(g)", "rev-vdW-DF2": [2.56, 2.56, -10.3, -5.6, -2.4], "r²SCAN+rVV10": [2.52, 2.52, -9.8, -5.3, -2.1], "optB88-vdW": [2.58, 2.58, -10.4, -5.7, -2.5], "RPBE": [1.97, 1.97, -4.0, -0.4, 2.0], "log10_prefactor": 16.9}], "acac*": [{"step": "acac* → CH3C(O)CC(CH3)O* + H*", "values": "as above"}, {"step": "acac* → CH3C(CH)O* + CH3CO*", "rev-vdW-DF2": [-0.55, 0.65, 6.5, 7.7, 8.5], "r²SCAN+rVV10": [-0.6, 0.68, 6.2, 7.4, 8.3], "optB88-vdW": [-0.56, 0.64, 6.7, 7.8, 8.6], "RPBE": [-0.72, 0.66, 6.5, 7.6, 8.5], "bonds_at_the_saddle": "C–C 2.10 Å", "log10_prefactor": 13.4}, {"step": "acac* + O* → CH3C(O)CC(CH3)O* + OH*", "rev-vdW-DF2": [-0.09, 1.92, -6.7, -3.3, -0.9], "r²SCAN+rVV10": [-0.12, 2.01, -7.7, -4.1, -1.6], "optB88-vdW": [-0.11, 1.88, -6.3, -3.0, -0.6], "RPBE": [-0.2, 2.28, -10.5, -6.5, -3.6], "bonds_at_the_saddle": "C–H 1.32 Å, H–O 1.40 Å", "log10_prefactor": 13.6}]}, "the_precursor_alone": {"about": "One dose and purge of the precursor on the clean face at 400 °C, in rev-vdW-DF2's simulation.", "gases_given_off_less_taken_up_per_nm2": {"H2(g)": 8.7, "CO(g)": 5.0, "Ir(acac)3(g)": -0.83}, "left_on_each_nm2": {"C2*": 3.7}, "one_of_its_routes": "Ir(acac)3(g) → Ir(s) + 6 CO(g) + 21/2 H2(g) + 9/2 C2*", "steps": [{"step": "Ir(acac)3(g) → Ir(acac)3*", "values": "as above"}, {"step": "Ir(acac)3* → Ir(CH3C(O)CC(CH3)O)(acac)2* + H*", "values": "as above"}, {"step": "Ir(CH3C(O)CC(CH3)O)(acac)2* → Ir(acac)2* + CH3C(O)CC(CH3)O*", "values": "as above"}, {"step": "Ir(acac)2* → Ir(acac)* + acac*", "values": "as above"}, {"step": "Ir(acac)* → Ir(CH3C(O)CC(CH3)O)* + H*", "rev-vdW-DF2": [-0.35, 0.76, 6.5, 7.7, 8.6], "r²SCAN+rVV10": [-0.42, 0.81, 5.9, 7.3, 8.2], "optB88-vdW": [-0.22, 0.8, 6.1, 7.4, 8.3], "RPBE": [-0.04, 0.56, 8.6, 9.5, 10.1], "bonds_at_the_saddle": "C–H 1.51 Å", "log10_prefactor": 14.4}, {"step": "Ir(CH3C(O)CC(CH3)O)* → Ir* + CH3C(O)CC(CH3)O*", "note": "Its lowest proposed path only rose, with no saddle, so the barrier is a lower bound for that path.", "rev-vdW-DF2": [-0.19, 0.52, 6.5, 7.5, 8.3], "r²SCAN+rVV10": [-0.13, 0.63, 5.4, 6.6, 7.5], "optB88-vdW": [-0.3, 0.39, 7.9, 8.7, 9.3], "RPBE": [-0.65, 0.05, 11.5, 11.7, 11.8], "log10_prefactor": 12.2}, {"step": "acac* → CH3C(O)CC(CH3)O* + H*", "values": "as above"}, {"step": "CH3C(O)CC(CH3)O* → CH3C(O)CC(CH2)O* + H*", "times": "3", "values": "as above"}, {"step": "CH3C(O)CC(CH2)O* → CH3C(O)CC(CH)O* + H*", "times": "3", "values": "as above"}, {"step": "CH3C(O)CC(CH)O* → CH2C(O)CC(CH)O* + H*", "times": "3", "values": "as above"}, {"step": "CH2C(O)CC(CH)O* → CH2C(O)CCO* + CH*", "times": "3", "values": "as above"}, {"step": "CH2C(O)CCO* → CHC(O)CCO* + H*", "times": "3", "values": "as above"}, {"step": "CHC(O)CCO* → CHC(C)O* + CO*", "times": "3", "values": "as above"}, {"step": "CHC(C)O* → CCO* + CH*", "times": "3", "values": "as above"}, {"step": "CCO* → CO* + C*", "times": "3", "values": "as above"}, {"step": "CO* → CO(g)", "times": "6", "values": "as above"}, {"step": "CH* → C* + H*", "times": "3/2", "values": "as above"}, {"step": "CH* + C* → CHC*", "times": "9/2", "rev-vdW-DF2": [-0.23, 1.12, 1.4, 3.5, 4.9], "r²SCAN+rVV10": [-0.16, 1.18, 0.8, 3.0, 4.5], "optB88-vdW": [-0.19, 1.12, 1.4, 3.4, 4.9], "RPBE": [-0.15, 1.17, 0.9, 3.0, 4.5], "bonds_at_the_saddle": "C–C 2.28 Å", "log10_prefactor": 13.3}, {"step": "CHC* → C2* + H*", "times": "9/2", "rev-vdW-DF2": [0.2, 1.07, 3.0, 4.9, 6.1], "r²SCAN+rVV10": [0.09, 1.04, 3.3, 5.1, 6.3], "optB88-vdW": [0.26, 1.13, 2.4, 4.3, 5.7], "RPBE": [0.26, 1.14, 2.4, 4.3, 5.6], "bonds_at_the_saddle": "C–H 1.53 Å", "log10_prefactor": 14.3}, {"step": "2 H* → H2*, with no saddle by assumption", "times": "21/2", "values": "as above"}, {"step": "H2* → H2(g)", "times": "21/2", "values": "as above"}, {"step": "Ir* → Ir(s)", "reaction_energy_eV": {"rev-vdW-DF2": -0.52, "r²SCAN+rVV10": -0.51, "optB88-vdW": -0.49, "RPBE": -0.47}}]}, "by_thermodynamics": {"about": "Each reactant's most favourable overall reaction by itself or with the film, whatever its rate, among the calculated solids and this network's gases, by rev-vdW-DF2's free energy at 300 °C.", "Ir(acac)3": {"reaction": "Ir(acac)3(g) → Ir(s) + 27/4 C(s) + 3 CO2(g) + 21/4 CH4(g)", "electronic energy, and free energy at 200, 300 and 400 °C with each gas at 1 bar, in eV": {"rev-vdW-DF2": [-4.68, -9.81, -10.78, -11.72], "r²SCAN+rVV10": [-4.52, -9.65, -10.61, -11.55], "optB88-vdW": [-4.56, -9.69, -10.65, -11.59], "RPBE": [-5.51, -10.64, -11.61, -12.55]}, "agreement": "The functionals agree on the sign at 300 °C, where they differ by up to 1.00 eV, or 9% of its mean size."}, "O2": {"reaction": "Ir(s) + O2(g) → IrO2(s)", "electronic energy, and free energy at 200, 300 and 400 °C with each gas at 1 bar, in eV": {"rev-vdW-DF2": [-2.81, -1.81, -1.61, -1.41], "r²SCAN+rVV10": [-2.98, -1.98, -1.78, -1.58], "optB88-vdW": [-3.06, -2.06, -1.87, -1.67], "RPBE": [-1.8, -0.8, -0.61, -0.41]}, "agreement": "The functionals agree on the sign at 300 °C, where they differ by up to 1.26 eV, or 86% of its mean size."}}, "decomposition_in_the_gas": {"method": "Single points in Gaussian bases in our DFT code, on PBE0-D3(BJ) structures, for the single steps that a search with the learned potential OrbMol-v2 found likeliest. Saddles have transition-state theory's rates, and bonds that break without one a ceiling, from rejoining at every collision. The rates are for 10 Pa of the vapour in 100 Pa of N2, and are forward ones alone, so less is lost where the products rejoin. Surfaces, chains and routes of several steps aren't counted, and can be far faster. Against 5 measured rates of silanes' and aluminium alkyls' eliminations at high pressure, the rates were off by a mean factor of 18.1 in ωB97M-V, 19.8 in PBE0-D3(BJ) and 86.0 in r²SCAN-D4. As free-energy barriers, in ωB97M-V, 8 differences between them of over 0.2 eV (0.68 on average) were 29% off, and 100% had the right sign. So ωB97M-V missed our pass mark (tenfold, with differences under 50% off and 85% right in sign). No transition metal's rate was checked, nor the slowing at low pressure. These rates aren't in the simulation.", "Ir(acac)3": {"fastest_at_400_°C": "Ir(acac)3 → Ir(acac)2 + acac", "log10 of a ceiling on the calculated channels' forward rate per second at 200, 300 and 400 °C": {"ωB97M-V": [-12.3, -6.2, -2.0], "PBE0-D3(BJ)": [-11.5, -5.6, -1.4], "r²SCAN-D4": [-12.6, -6.5, -2.2], "ωB97M(2)": [-14.3, -7.9, -3.4]}}, "O2": {"fastest_at_400_°C": "O2 → 2 O", "log10 of a ceiling on the calculated channels' forward rate per second at 200, 300 and 400 °C": {"ωB97M-V": [-48.3, -38.7, -32.0], "PBE0-D3(BJ)": [-49.1, -39.4, -32.5], "r²SCAN-D4": [-51.4, -41.2, -34.1], "ωB97M(2)": [-47.9, -38.4, -31.7], "CCSD(T)": [-45.8, -36.6, -30.2]}}}}, "simulated_growth": {"about": "Simulated every 25 °C. Growth is the metal's atoms a nm² in the last cycle, and counts from 0.15. It's unlimited, as in chemical vapour deposition, if it's over 30 or if a dose of the precursor by itself still deposits over a quarter as much after 200 to 1,900 s of it, on the shared steps, which lack any traps or routes that this cycle's add. That deposit may then still be changing, by tenfold or more. What one reactant deposits otherwise is named at about that share, and etching is a net loss of the metal. Such rates assume an endless supply of gas. Self-limited growth needn't be saturated, since the cycle may clear the residues that stop a reactant by itself. A window is where growth is self-limited, the metal's share of the deposit is within 9 at.% of the film's, the precursor doesn't go on depositing with its residues, and no foreign solid is named. One is named only if it's favoured at the end of every dose (in unlimited growth, of the precursor's), among the elements and the incomplete set of compounds, nearly all binary, that were calculated. The face also has to hold over one atom a nm² of each of its foreign elements, even if only in whole ligands, so a solid may be favoured within a window too. Of several, the one that gains most for each of its atoms is named, though another may be more stable. All four functionals put every checked deposition from a halide, a carbonyl or RuO4 too far uphill, by about half of its enthalpy's mean size, so a lack of growth, or etching, may be false even where they agree.", "doubt": "In the model all sites are alike, and each fragment and top has the best place that was found, so on this face every site can act as the step's edge, and the terraces have no paths of their own. The precursor's carbon has no sink in the model's main runs, so any that stays shuts the face, and limits the growth by assumption. A lack of deposition by the precursor alone, or a window's upper end, is therefore no sign that it's stable. In the other limit, if its carbon can also become graphite with no barrier, which may be too easy, the precursor alone first goes on depositing at 250 °C in rev-vdW-DF2. Only bare C atoms and chains become graphite, so any other fragments can jam the face, and delay that by over 100 K. IrO2 or IrO3 leaves as fast as its vapour pressure in the model allows at 325 to 650 °C in rev-vdW-DF2; 500 to 650 °C in r²SCAN+rVV10; 325 to 650 °C in optB88-vdW. That rate is an upper bound, and the pressure can be several powers of ten off, so any etching, onset or end of growth there is unsure. Up to 400 °C the film is etched as IrO3 in only some functionals (375 to 400 °C in rev-vdW-DF2; 400 °C in optB88-vdW; 100 to 400 °C in RPBE), so that may be their error. At 100 °C that gas's vapour pressure is about 1e-16 Pa in rev-vdW-DF2, 1e-25 Pa in r²SCAN+rVV10, 1e-17 Pa in optB88-vdW and 1e3 Pa in RPBE. In rev-vdW-DF2 at 125 to 475 °C the cycles leave over 1.5 units of adsorbed oxide on each nm². It's crowded by its footprint, a rough rule on which the growth can depend strongly. Whether rev-vdW-DF2 has a window rests on which adsorbates are assumed to crowd each other.", "rev-vdW-DF2": {"outcomes": {"50 to 100 °C": "no growth of Ir, with solid C favoured", "125 to 150 °C": "no growth of Ir, with solid IrO2 favoured", "175 °C": "self-limited growth, with solid IrO2 favoured", "200 to 350 °C": "self-limited growth", "375 to 650 °C": "etching"}, "°C": [100, 150, 200, 250, 300, 350, 400], "Ir in a cycle": [0, 0.013, 0.67, 0.92, 1.3, 1.0, -5.3], "Ir from the precursor alone, with no sink for its carbon": [0, 0, 0, 0, 0, 0, 0], "Ir from the precursor alone, if its residues can form solids, and its carbon graphite, with no barrier": [0, 0, 0.024, 0.55, 4.5, 26, 120], "still_changing_in_the_last_cycle": "125 °C", "C left in broken ligands by its first dose": [14, 14, 12, 8.1, 7.8, 7.7, 7.5], "at_150_°C_where_the_cycles_give_no_growth": {"left_on_each_nm2": {"CH3C(O)O*": 6.1, "IrO3*": 3.3, "O*": 0.96, "O2*": 0.39}, "most_limiting_step": "CH3C(O)O* → CH2C(O)O* + H*, in the dose and purge of O2. Its barrier on the bare face is 1.41 eV. Made ten times faster both ways, it raises the growth a few cycles later from 0.013 to 0.15, the most of 34 tried that pile up no residue. Over the last 20 of 200 more cycles the mean growth is 0.14 with that haste, and 0.013 without."}}, "r²SCAN+rVV10": {"outcomes": {"50 °C": "no growth of Ir, with solid IrO2 favoured", "75 to 100 °C": "no growth of Ir, with solid C favoured", "125 to 150 °C": "no growth of Ir, with solid IrO2 favoured", "175 °C": "self-limited growth, with solid C favoured", "200 to 550 °C": "self-limited growth", "575 to 650 °C": "etching"}, "°C": [100, 150, 200, 250, 300, 350, 400], "Ir in a cycle": [0, 0.04, 0.87, 0.96, 1.4, 1.8, 1.8], "Ir from the precursor alone, with no sink for its carbon": [0, 0, 0, 0, 0, 0, 0], "Ir from the precursor alone, if its residues can form solids, and its carbon graphite, with no barrier": [0, 0, 0.011, 0.15, 1.6, 13, 79], "still_changing_in_the_last_cycle": "125 to 150 °C", "earlier_cycles_that_did_grow_where_the_last_doesn't,_if_ten_or_more": {"150 °C": 23}, "C left in broken ligands by its first dose": [12, 14, 14, 12, 9.7, 11, 11], "at_150_°C_where_the_cycles_give_no_growth": {"left_on_each_nm2": {"CH3C(O)O*": 4.0, "O2*": 3.7, "IrO2*": 2.4, "CC(O)O*": 1.5}, "most_limiting_step": "CH2C(O)CC(CH)O* → CH2C(O)CCO* + CH*, in the dose and purge of O2. Its barrier on the bare face is 1.38 eV. Made ten times faster both ways, it raises the growth a few cycles later from 0.042 to 0.25, the most of 37 tried that pile up no residue. Over the last 20 of 200 more cycles the mean growth is 0.28 with that haste, and 0.045 without."}}, "optB88-vdW": {"outcomes": {"50 to 200 °C": "no growth of Ir, with solid IrO2 favoured", "225 to 375 °C": "self-limited growth", "400 to 650 °C": "etching"}, "°C": [100, 150, 200, 250, 300, 350, 400], "Ir in a cycle": [-0.0098, 0, 0.079, 0.93, 1.4, 1.3, -0.67], "Ir from the precursor alone, with no sink for its carbon": [0, 0, 0, 0, 0, 0, 0], "Ir from the precursor alone, if its residues can form solids, and its carbon graphite, with no barrier": [0, 0.0056, 0.042, 0.84, 7.5, 50, 230], "still_changing_in_the_last_cycle": "150 °C", "C left in broken ligands by its first dose": [14, 14, 12, 8.3, 8.0, 7.7, 7.4], "at_200_°C_where_the_cycles_give_no_growth": {"left_on_each_nm2": {"CH3C(O)O*": 5.8, "O*": 4.7, "IrO3*": 2.9}, "most_limiting_step": "CH3C(O)O* → CH2C(O)O* + H*, in the dose and purge of O2. Its barrier on the bare face is 1.50 eV. Made ten times faster both ways, it raises the growth a few cycles later from 0.079 to 0.51, the most of 34 tried that pile up no residue. Over the last 20 of 200 more cycles the mean growth is 0.52 with that haste, and 0.079 without."}}, "RPBE": {"outcomes": {"50 to 75 °C": "no growth of Ir", "100 to 650 °C": "etching"}, "°C": [100, 150, 200, 250, 300, 350, 400], "Ir in a cycle": [-0.43, -1.9, -7.9, -440, -4600, -12000, -23000], "Ir from the precursor alone, with no sink for its carbon": [0, 0, 0, 0, 0, 0, 0], "Ir from the precursor alone, if its residues can form solids, and its carbon graphite, with no barrier": [0, 0, 0, 0, 0, 0, 0], "C left in broken ligands by its first dose": [0, 0, 0, 0, 0, 0, 0], "at_75_°C_where_the_cycles_give_no_growth": {"left_on_each_nm2": {"O2*": 9.0}}}, "rev-vdW-DF2, if every adsorbate crowds every other": {"50 to 75 °C": "no growth of Ir, with solid C favoured", "100 °C": "no growth of Ir, with solid IrO2 favoured", "125 to 150 °C": "no growth of Ir, with solid C favoured", "175 to 325 °C": "no growth of Ir, with solid IrO2 favoured", "350 °C": "etching, with solid IrO2 favoured", "375 to 650 °C": "etching"}}, "one_simulated_cycle": {"about": "Cycle 3 of rev-vdW-DF2's simulation at 275 °C, on each nm². Only the largest amounts are given.", "doses": [{"dose": "Ir(acac)3", "gases_given_off_less_taken_up": {"CO(g)": 8.9, "H2(g)": 6.8, "H2O(g)": 4.3, "CO2(g)": 1.2, "Ir(acac)3(g)": -1.1}, "left_after_its_purge": {"C2*": 2.1, "CO*": 1.5, "O*": 1.1, "H*": 0.26, "CHC*": 0.15}}, {"dose": "O2", "gases_given_off_less_taken_up": {"O2(g)": -11, "CO2(g)": 6.0, "H2O(g)": 0.21}, "left_after_its_purge": {"IrO3*": 3.0, "O*": 1.4, "IrO2*": 0.67}}]}, "simulated_window_up_to_400_°C": {"rev-vdW-DF2": "200 to 350 °C", "r²SCAN+rVV10": "200 to 400 °C", "optB88-vdW": "225 to 375 °C", "RPBE": "none", "agreement": "The functionals disagree on whether there is one.", "rev-vdW-DF2, if every adsorbate crowds every other": "none", "what the precursor's own deposition leaves of each window if its carbon can also become graphite with no barrier": {"rev-vdW-DF2": "200 to 225 °C", "r²SCAN+rVV10": "200 to 250 °C", "optB88-vdW": "none"}, "caveat": "Within rev-vdW-DF2's window, a long dose of the precursor by itself favours solid C. It might go on decomposing on that solid, which the model can't show, so a real window may end far lower.", "solids_within_a_cycle": "At 275 °C rev-vdW-DF2 favours solid C after Ir(acac)3, by 0.66 eV an atom; and IrO2 after O2, by 0.44 eV an atom. The model keeps such atoms on top, for another dose to remove, so a real film may be less pure, or that solid.", "self-limited growth, without the window's other conditions": {"rev-vdW-DF2": "175 to 350 °C", "r²SCAN+rVV10": "175 to 400 °C", "optB88-vdW": "225 to 375 °C", "RPBE": "none"}}}